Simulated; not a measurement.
{"formula": "Li3GaN2", "space_group": "Ia-3", "property": "elastic stiffness", "method": {"name": "r²SCAN, from the stresses under strains of about 1% with the atoms relaxed, at 0 K", "program": "dft", "known_error": "In our tests of r²SCAN on semiconductors and insulators without moments, the bulk modulus was typically 6% from the measured one (167 crystals), and the shear modulus 4%, mostly too high (57)."}, "notes": ["The constants are the independent ones, in Voigt's notation.", "The first three moduli are a polycrystal's, as Hill's means of Reuss's and Voigt's bounds, and they give the sound speeds and the Debye temperature. The hydrostatic bulk modulus is a single crystal's, in the limit of zero pressure. The minimum conductivity is Cahill's estimate of what vibrations alone would carry in the same solid fully disordered, at high temperature, and isn't the crystal's.", "An elastically stable crystal can still have unstable vibrations.", "The remaining notes are on the crystal's structure and ground state.", "The gap in r²SCAN is typically 20 to 30% too narrow, by our tests."], "structure": {"cell": {"a": 9.559}, "sites": [["Li", "48e", 0.1147, 0.1464, 0.3776], ["Ga", "16c", 0.118, 0.118, 0.118], ["N", "8a", 0, 0, 0], ["N", "24d", 0.2274, 0, 0.25]], "relaxed_in": "r²SCAN", "starting_structure": "a measured one from the Crystallography Open Database"}, "values": {"bulk_modulus_GPa": 108, "shear_modulus_GPa": 97.0, "young_modulus_GPa": 224, "poisson_ratio": 0.16, "elastically_stable": true, "elastic_constants_GPa": {"C11": 266, "C12": 29.7, "C44": 85.0}, "density_g_per_cm3": 3.61, "hydrostatic_bulk_modulus_GPa": 108, "bulk_modulus_bounds_GPa": [108, 108], "shear_modulus_bounds_GPa": [95.7, 98.3], "universal_anisotropy_index": 0.13, "bulk_over_shear_modulus": 1.12, "young_moduli_along_x_y_z_GPa": [260, 260, 260], "linear_compressibilities_along_x_y_z_per_TPa": [3.07, 3.07, 3.07], "longitudinal_sound_speed_km_per_s": 8.12, "transverse_sound_speed_km_per_s": 5.19, "mean_sound_speed_km_per_s": 5.7, "debye_temperature_K": 813, "minimum_lattice_thermal_conductivity_W_per_m_K": 2.4}, "measured": ["Measured: density 3.35 g/cm³ (powder).", "Measured: density 3.35 g/cm³ (cubic, experimental, not X-ray density)."], "ground_state": {"method": "r²SCAN", "program": "dft", "energy_above_hull_meV_per_atom": 0, "magnetic_order": "none"}, "run_times": {"this_property": ["r²SCAN relaxation in a fixed cell for the elastic constants, 2 runs (48 atoms, 4×4×4 k-mesh, 4 steps): 31 to 33 s each on 16 vCPUs (AMD EPYC)."]}}